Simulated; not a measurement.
{"what": "The least recoil energy that knocks HfBr₄ off a surface, as in sputtering and in the ion step of plasma atomic layer etching", "surface": "bare monoclinic HfO₂(-111), then modified (O replaced by 2 Br: 7 in the cell, or 5.3 per nm²)", "kick": "It's given to the group HfBr₄, led by its Hf, with ligands that it shared with its neighbours, along the outward normal. All its atoms get the same velocity, whereas a real collision usually hits one. Of a recoil of the Hf alone, only 36% would be the motion of the group as a whole, so its threshold could be quite different.", "series": "Other records change the material, its ending, the modifier, its coverage, the kicked atoms or the angle.", "method": "Born–Oppenheimer molecular dynamics in plane-wave PAW DFT, with r²SCAN in VASP, a cutoff of 400 eV and no dipole correction. It has Γ alone, Gaussian smearing of 0.08 eV, whose free energy it follows, and the PAW files Br, Hf_pv and O.", "search": "The kicked atoms are given one common velocity, and the rest start still, at 0 K. Velocity Verlet moves them on VASP's forces, with no thermostat and a time step that keeps each move under about 0.1 Å. As bonds stretch, the electrons are solved again from spin-polarised starts, and a lower state is taken. A trial near the threshold then goes back to about where that state became the lower. The energy that it still gains is added to the outward motion of the kicked atoms and their ligands. A trial ends once the leading atom has turned back, or has come clear, with whatever it carries, by 2.5 Å more than the covalent radii's sum and at least 4 Å, or by 0.8 Å less once it's over the whole slab and pulled by under 0.2 eV/Å. One that does neither in 1.6 ps or 700 steps, or that nears the slab's next image, counts as not leaving. One that is clear counts as leaving if it has energy to spare. That is its kinetic energy along the normal, less the binding that remains and the numerical drift of the total energy, of which a hot molecule, or one with atoms that weren't kicked, is charged only its rise's share. The binding comes from the slab and the fragment calculated apart, each neutral and as it stands. Kicks are tried until one that takes it off and one that doesn't lie within 6%. That assumes that a stronger kick never does less, which can fail where the atom runs into others or can take them with it. Where that seemed likely, a weaker kick was tried too.", "limits": "This is one site and one direction, and counts only the first flight. What leaves is taken to be neutral, and the electrons stay in their lowest state that was found. Their total spin is free to change, which a real flight may be too quick for, and would then cost more. There are no vibrations, which would spread the threshold, and no spin–orbit coupling, which would lower it for a heavy open-shell atom. It isn't the ion energy at which sputtering begins, since an ion passes on only part of its energy, and that has to be turned outwards.", "check_against_measurements": "Three thresholds in r²SCAN were checked against electron-beam damage. A threshold's largest part is the energy to free an atom, which was checked by 24 elements' cohesive energies, without zero-point or spin–orbit terms. In r²SCAN those are a mean of 0.36 eV (6%) off, and the differences between elements 0.51 eV (25%), of which 94% have the right sign. The three thresholds meet the marks that were set beforehand, and those differences miss theirs, of 20%. Neither check has a surface of this sort, so it's unchecked.", "slab": "Hf₃₆Br₁₄O₆₅, over 131 Å². The slab was cut from the bulk crystal, with 3 trilayers, of which the lowest is held. Its back is bare and relaxed. The modified layer is the lowest, in r²SCAN+rVV10 in our DFT code, of those that learned potentials proposed after 12,239 trial structures. A plasma leaves a layer that is less ordered, and often thicker. Its lattice is r²SCAN+rVV10's, from our DFT code. Its free atoms were relaxed in r²SCAN in VASP, to a largest force of 0.04 eV/Å.", "threshold_in_r²SCAN": {"eV": 10.4, "between_eV": [10.26, 10.59], "found": "as the middle of those two kicks, to within 1.6%", "the_Hf_leaves_just_above_it_as": "HfBr₄", "ratio_to_the_frozen_removal_energy": 1.61}, "the_kicked_atoms": {"about": "In r²SCAN, before the kick. Bonds are judged by distance, up to 1.25 times the covalent radii's sum, but none is counted between a compound's cations, and only one for an H on a non-metal. Bader's charges scatter by about 0.1 e between like atoms.", "kicked_mass_Da": 498.1, "depth_of_the_Hf_under_the_highest_atom_Å": 2.07, "bonds_to_the_rest_Å": {"Hf–Br": [3.64], "Hf–O": [1.9], "Br–Hf": [2.79, 3.05]}, "bonds_within_the_group_Å": {"Hf–Br": [2.5, 2.51, 2.57, 2.8]}, "Bader_charges_e": {"the_kicked_Hf": 2.3, "the_whole_group": -0.12, "mean_of_the_atoms_that_hold_it": {"Br": -0.6, "Hf": 2.59, "O": -1.2}}, "the_slab's_gap_on_these_k_points_eV": 3.23}, "frozen_removal_energy": {"about": "The energy to take the kicked atoms far away with every atom frozen, theirs and the slab's, as single points on the r²SCAN structure. The slab and the free atoms are each neutral, and each the lowest that a few starting spins led to. The other methods start from r²SCAN's electronic states, and only rVV10 has long-range dispersion. Nothing relaxes, so it's more than a desorption energy.", "eV": {"r²SCAN": 6.49, "r²SCAN+rVV10": 7.24, "PBEsol": 6.18, "RPBE": 4.48, "HSE06": 6.11}, "the_methods": "agree that it costs energy", "spread_eV": 2.76, "spread_%_of_r²SCAN's": 42.5, "moments_in_r²SCAN_μB": {"free HfBr₄": 0, "the slab that is left": 0.0}}, "trials_in_r²SCAN": [{"kick_eV": 9.385, "outcome": "the Hf turned back", "kicked_atoms_that_the_Hf_left_behind": ["Br"], "after_fs": 920, "steps_calculated": 308, "highest_rise_of_the_group's_centre_Å": 3.99, "drift_of_the_total_energy_%_of_the_kick": 9.8}, {"kick_eV": 10.26, "outcome": "the Hf turned back", "after_fs": 1010, "steps_calculated": 338, "highest_rise_of_the_group's_centre_Å": 4.97, "drift_of_the_total_energy_%_of_the_kick": 10.3}, {"kick_eV": 10.59, "outcome": "HfBr₄ leaves", "after_fs": 548, "steps_calculated": 186, "highest_rise_of_the_group's_centre_Å": 5.08, "binding_that_remains_eV": 0.14, "spare_eV": 0.35, "drift_of_the_total_energy_%_of_the_kick": 6.2}, {"kick_eV": 10.97, "outcome": "HfBr₄ leaves", "after_fs": 455, "steps_calculated": 153, "highest_rise_of_the_group's_centre_Å": 5.04, "binding_that_remains_eV": 0.07, "spare_eV": 1.43, "drift_of_the_total_energy_%_of_the_kick": 4.1}, {"kick_eV": 11.73, "outcome": "HfBr₄ leaves", "after_fs": 407, "steps_calculated": 137, "highest_rise_of_the_group's_centre_Å": 5.22, "kinetic_energy_along_the_normal_eV": 2.94, "binding_that_remains_eV": 0.03, "spare_eV": 2.74, "drift_of_the_total_energy_%_of_the_kick": 3.5}], "the_slowest_flight_that_left": {"about": "In r²SCAN, after the kick of 10.59 eV. The rise, the kinetic energy and the pull are along the normal, for the centre of mass of the kicked atoms with any ligands that hung on them, less any that have broken away. Their moment is that within the PAW spheres, which hold only part of it.", "columns": ["fs", "rise_Å", "kinetic_energy_eV", "the_cell's_potential_energy_eV", "pull_back_eV_per_Å", "moment_μB"], "rows": [[26.04, 0.51, 8.92, 1.24, 4.41, 0.0], [56.04, 1.03, 6.65, 2.94, 4.13, 0.0], [89.04, 1.52, 5.03, 3.67, 2.42, 0.0], [128.04, 2.03, 3.71, 4.49, 2.27, 0.0], [173.04, 2.53, 2.69, 5.41, 1.96, 0.0], [224.04, 3.0, 1.84, 5.41, 1.48, 0.0], [290.03, 3.5, 1.27, 5.73, 0.49, 0.0], [362.03, 4.01, 1.19, 7.28, 0.65, 0.0], [442.91, 4.51, 0.86, 7.9, 0.46, 0.0], [532.95, 5.0, 0.7, 7.31, 0.2, 0.0]], "hardest_pull_eV_per_Å": 4.5, "at_a_rise_of_Å": 0.62, "as_HfBr₄_comes_clear": {"angle_from_the_normal_deg": 9, "kinetic_energy_of_its_sideways_motion_eV": 0.02, "kinetic_energy_of_its_rotation_and_vibration_eV": 0.56, "kinetic_energy_of_the_slab_eV": 3.29, "largest_move_of_an_atom_of_the_slab_Å": 3.3}}, "tests_of_the_method": {"The frozen removal energy in r²SCAN on a shifted 2×2 mesh": {"eV": 6.5, "difference_eV": 0.01, "difference_%": 0.2}, "The frozen removal energy in r²SCAN with harder or semicore PAW files at 600 eV": {"eV": 6.42, "difference_eV": -0.06, "difference_%": -1.0}}, "structure": {"about": "In Å, with atoms counted from 0.", "cell": [[11.87, 0.0, 0.0], [-4.945, 11.033, 0.0], [0.0, 0.0, 27.1]], "symbols": ["O", "O", "O", "O", "O", "O", "O", "O", "O", "Hf", "Hf", "Hf", "O", "O", "O", "Hf", "Hf", "Hf", "Hf", "Hf", "Hf", "O", "O", "O", "Hf", "Hf", "Hf", "O", "O", "O", "O", "O", "O", "O", "O", "O", "O", "O", "O", "O", "O", "O", "O", "O", "O", "Hf", "Hf", "Hf", "O", "O", "O", "Hf", "Hf", "Hf", "Hf", "Hf", "Hf", "O", "O", "O", "Hf", "Hf", "Hf", "O", "O", "O", "O", "O", "O", "O", "O", "O", "O", "O", "O", "O", "O", "O", "O", "O", "Hf", "Hf", "Hf", "O", "Hf", "Hf", "Hf", "Hf", "Hf", "Hf", "O", "O", "Hf", "Hf", "Hf", "O", "O", "O", "O", "Br", "O", "Br", "Br", "Br", "Br", "Br", "Br", "Br", "O", "Br", "Br", "Br", "Br", "Br", "Br"], "positions": [[-3.286, 10.529, 2.0], [2.319, 6.852, 2.0], [7.924, 3.174, 2.0], [4.985, 4.093, 2.448], [10.59, 0.416, 2.448], [-0.62, 7.771, 2.448], [4.385, 0.5, 2.553], [5.045, 7.855, 2.553], [-1.22, 4.177, 2.553], [-1.768, 9.662, 2.904], [3.837, 5.984, 2.904], [9.442, 2.306, 2.904], [2.559, 4.306, 2.949], [8.164, 0.628, 2.949], [-3.046, 7.983, 2.949], [3.79, 2.556, 3.16], [4.451, 9.911, 3.16], [-1.815, 6.234, 3.16], [0.645, 3.773, 3.445], [6.25, 0.095, 3.445], [6.91, 7.45, 3.445], [1.771, 1.988, 3.136], [2.431, 9.343, 3.136], [8.036, 5.665, 3.136], [0.579, 0.316, 3.425], [1.239, 7.671, 3.425], [6.844, 3.994, 3.425], [5.826, 2.098, 3.943], [6.486, 9.454, 3.943], [0.221, 5.776, 3.943], [0.09, 9.564, 4.154], [5.695, 5.886, 4.154], [-0.571, 2.208, 4.154], [-2.697, 10.416, 4.492], [2.908, 6.738, 4.492], [8.513, 3.06, 4.492], [3.725, 2.94, 5.08], [4.393, 10.24, 5.131], [-1.866, 6.596, 5.126], [0.995, 3.876, 5.505], [6.673, 0.106, 5.489], [7.299, 7.526, 5.501], [0.23, 0.295, 5.731], [0.899, 7.646, 5.692], [6.509, 3.969, 5.758], [5.449, 2.023, 6.066], [6.172, 9.406, 6.054], [-0.132, 5.709, 6.035], [4.201, 0.392, 6.034], [4.883, 7.799, 6.249], [-1.412, 4.117, 6.289], [0.374, 9.611, 6.182], [5.98, 5.949, 6.276], [-0.28, 2.293, 6.282], [-2.672, 10.918, 6.474], [2.942, 7.181, 6.465], [8.504, 3.485, 6.471], [-1.516, 9.072, 6.639], [4.067, 5.388, 6.586], [9.651, 1.695, 6.574], [2.878, 3.735, 6.787], [8.426, 0.087, 6.737], [-2.801, 7.498, 6.739], [1.731, 1.885, 7.006], [2.362, 9.152, 7.151], [8.05, 5.534, 7.055], [1.62, 5.664, 7.244], [7.251, 1.886, 7.25], [-3.957, 9.289, 7.251], [4.394, 2.736, 7.504], [5.204, 10.272, 7.621], [-1.112, 6.59, 7.624], [6.055, 6.438, 8.367], [-0.217, 2.722, 8.392], [-2.541, 11.051, 8.543], [3.303, 7.167, 8.658], [8.673, 3.608, 8.668], [2.339, 3.731, 8.871], [8.152, -0.05, 8.858], [-3.177, 7.424, 8.837], [1.53, 1.779, 9.136], [2.256, 9.004, 9.258], [7.798, 5.491, 9.122], [0.851, 7.56, 9.419], [1.854, 5.632, 9.304], [7.702, 1.85, 9.415], [-3.557, 9.498, 9.415], [7.754, 1.672, 13.03], [5.207, 10.679, 9.693], [-1.146, 6.978, 9.648], [6.375, 8.879, 9.673], [0.021, 5.174, 9.765], [-1.204, 9.659, 12.076], [5.08, 7.374, 9.835], [-1.343, 3.571, 9.863], [-1.685, 8.931, 10.211], [12.093, 0.25, 9.615], [3.99, 9.028, 10.231], [-2.354, 5.386, 10.137], [0.339, 10.786, 8.741], [-2.206, 1.686, 9.911], [7.613, 0.249, 15.098], [3.321, 5.917, 11.489], [0.574, 2.727, 11.523], [-1.394, 12.199, 11.273], [1.448, 9.542, 11.853], [9.896, -0.033, 12.448], [-0.928, 7.042, 12.473], [7.203, 1.396, 11.232], [6.828, 6.45, 11.572], [5.87, 3.737, 9.819], [-3.779, 9.653, 12.252], [-1.005, 10.186, 14.5], [9.355, 3.65, 12.673], [0.936, 14.206, 13.715]], "held_atoms": [0, 1, 2, 3, 4, 5, 6, 7, 8, 9, 10, 11, 12, 13, 14, 15, 16, 17, 18, 19, 20, 21, 22, 23, 24, 25, 26, 27, 28, 29, 30, 31, 32, 33, 34, 35], "kicked_atoms": [87, 101, 114, 113, 106], "direction_of_the_kick": [0, 0, 1], "moves_of_over_0.2_Å_by_the_end_of_the_trial_at_10.59_eV": {"O 49": [0.0, -0.06, 0.22], "Hf 61": [-0.15, 0.01, 0.2], "O 72": [-0.11, -0.56, 0.15], "O 73": [-0.17, -0.24, 0.12], "O 76": [0.19, 0.13, 0.04], "O 78": [0.04, -0.19, 0.08], "Hf 80": [-0.18, -0.09, 0.0], "Hf 81": [-0.09, 0.03, 0.25], "O 83": [-0.13, -0.01, 0.23], "Hf 85": [1.43, -0.09, 2.97], "Hf 87": [0.36, -0.34, 5.33], "Hf 88": [-0.04, -0.38, -0.04], "O 90": [-0.05, -0.38, -0.11], "Hf 92": [-0.28, -0.06, 0.22], "Hf 93": [-0.17, -0.33, -0.02], "Hf 94": [-0.1, 0.2, 0.12], "O 95": [-0.25, -0.03, 0.23], "O 96": [-0.05, -0.21, 0.17], "O 97": [-0.01, -0.24, 0.21], "O 98": [-0.09, 0.13, 0.26], "O 100": [-0.1, -1.17, 1.15], "Br 101": [-0.36, 0.21, 5.34], "Br 102": [-0.1, -0.34, -0.01], "Br 104": [-0.15, -0.2, 0.2], "Br 105": [0.16, 0.47, 0.06], "Br 106": [-0.29, 0.07, 4.25], "Br 107": [0.11, 0.05, 0.31], "O 108": [2.46, 2.01, 0.43], "Br 109": [-0.27, -0.36, 0.04], "Br 110": [0.94, -1.31, 2.2], "Br 111": [-0.21, -0.2, 0.48], "Br 112": [-0.23, 0.07, 0.21], "Br 113": [0.17, -0.33, 6.39], "Br 114": [0.41, -0.53, 3.78]}}, "run_times": ["r²SCAN relaxation in VASP (115 atoms): 880 s on 32 vCPUs (Intel Xeon).", "single point in VASP (r²SCAN), 9 runs (110 to 115 atoms): 167 to 2,512 s each on 32 vCPUs (AMD EPYC, Intel Xeon).", "single points of a free atom or molecule in VASP, in several spin states (r²SCAN), 5 runs (5 atoms): 152 to 368 s each on 16 vCPUs (AMD EPYC, Intel Xeon).", "a leg of a r²SCAN trajectory in VASP, 22 runs (115 atoms): 731 to 4,907 s each on 32 vCPUs (AMD EPYC, Intel Xeon).", "single points in VASP (r²SCAN, r²SCAN+rVV10, PBEsol, RPBE), 2 runs (110 to 115 atoms): 192 to 318 s each on 32 vCPUs (AMD EPYC, Intel Xeon).", "single points of a free atom or molecule in VASP, in several spin states (r²SCAN, r²SCAN+rVV10, PBEsol, RPBE) (5 atoms): 387 s on 16 vCPUs (AMD EPYC).", "r²SCAN single point in VASP, with Bader's charges by critic2 (115 atoms): 212 s on 32 vCPUs (AMD EPYC).", "single points in VASP (r²SCAN, HSE06), 2 runs (110 to 115 atoms): 1,083 to 1,235 s each on 32 vCPUs (AMD EPYC).", "single points of a free atom or molecule in VASP, in several spin states (r²SCAN, HSE06) (5 atoms): 166 s on 16 vCPUs (AMD EPYC)."]}